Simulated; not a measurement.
{"formula": "Ag2ZrTeO6", "space_group": "Fm-3m", "property": "orbital make-up of the electronic states", "method": {"name": "r²SCAN, with Löwdin's projections of the states", "program": "our DFT code", "known_error": "In our tests on 61 crystals, our DFT code and VASP agreed within 0.05 eV on a centre and 1 point on a share nine times in ten, but another choice of orbitals often changes a share by 10 to 60% of itself, and typically moves a centre by 0.1 eV, or by 0.3 for an early metal's d and 0.7 for a metal's p."}, "notes": ["Our DFT code projects the states on free atoms' orbitals, made orthogonal by Löwdin's method, and our own script averages over energy, so counts and shares are approximate.", "A shell's centre is the mean energy of the middle 80% of its filled states, over all its element's atoms, and its marks are the means around their 10% and 90% points. Its count includes its share of the bonds, so a formally empty shell has one too.", "What a shell has below the lowest energy that is counted, as in the 2s bands of N, O and F, is left out, so its count can be short.", "Energies are from the valence-band top, and states are counted down to −12 eV, or −17 for Te 5s. A shell may have gaps between its marks, so its centre is a mean and needn't be a level. Weight in a distant band can pull a mark far out, and the centre too.", "The shares of the highest filled and the lowest empty state are means over any states that are degenerate with them. Those within 0.3 eV can differ, since a flatter band nearby can outweigh that state.", "These states are calculated without spin–orbit coupling, which would split Te 5p.", "The remaining notes are on the crystal's structure and ground state.", "r²SCAN puts Cu's and Ag's filled d levels too high, so such a compound's gap is typically 0.8 to 1.5 eV too narrow, and can close."], "caution": "Some of these results are doubtful; see the notes after them.", "values": {"filled_shells": {"Ag 4d": {"electrons_per_atom": 10.0, "centre_eV": -1.22, "lower_mark_eV": -2.7, "upper_mark_eV": -0.3}, "Zr 4d": {"electrons_per_atom": 1.9, "centre_eV": -4.01, "lower_mark_eV": -6.9, "upper_mark_eV": -1.8}, "Te 5s": {"electrons_per_atom": 0.6, "centre_eV": -9.77, "lower_mark_eV": -10.0, "upper_mark_eV": -9.4}, "Te 5p": {"electrons_per_atom": 1.2, "centre_eV": -6.0, "lower_mark_eV": -6.5, "upper_mark_eV": -4.5}, "O 2p": {"electrons_per_atom": 5.0, "centre_eV": -2.74, "lower_mark_eV": -5.9, "upper_mark_eV": -0.4}}, "shares_within_0.3_eV_of_the_valence_band_top_percent": {"O 2p": 56, "Ag 4d": 43, "Zr 4d": 1, "the rest": 1}, "shares_within_0.3_eV_of_the_conduction_band_bottom_percent": {"O 2p": 5, "Te 5s": 2, "the rest": 93}, "shares_of_the_highest_filled_state_percent": {"O 2p": 76, "Ag 4d": 23}, "shares_of_the_lowest_empty_state_percent": {"O 2p": 2, "Te 5s": 2, "the rest": 97}}, "structure": {"cell": {"a": 7.961}, "sites": [["Ag", "8c", 0.25, 0.25, 0.25], ["Zr", "4a", 0, 0, 0], ["Te", "4b", 0.5, 0.5, 0.5], ["O", "24e", 0.2603, 0, 0]], "relaxed_in": "r²SCAN", "starting_structure": "a calculated one from the Alexandria database"}, "ground_state": {"method": "r²SCAN", "program": "our DFT code", "energy_above_hull_meV_per_atom": 36, "magnetic_order": "none"}, "notes_on_the_results": {"notes": ["The rest of the states lies in shells that aren't named, such as most elements' outer s, or in no orbital, as between the atoms. At the conduction-band bottom it is so large that the named shells are a poor description. Most metals' empty p shells aren't projected on, so their neighbours' counts and shares take in part of that weight."]}, "run_times": {"this_property": ["Our DFT code, r²SCAN single point with density of states (10 atoms, 6×6×6 k-mesh, 12×12×12 k-mesh for the density of states): 8 s on 16 vCPUs (AMD EPYC)."]}}